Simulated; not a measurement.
{"subject": "A step of wet etching: the Si–N bond of Si(NH₂)(OH)₂–N(SiH₃)₂, attacked in water by H₃PO₄, with 3 further water molecules", "context": "The cluster is a free molecule that stands for one site of silicon nitride, with no lattice to hold it. The etchant is met in hot phosphoric acid. Clusters and etchants are crossed systematically, so this needn't be a workable etch, and one step's rate isn't a film's etch rate.", "cluster_smiles": "N[Si:1](O)(O)[N:2]([SiH3])[SiH3]", "etchant_smiles": "[OH:3]P(O)(O)=O", "numbered_atoms": "1 is the centre, 2 leaves it, and 3 or an atom like it attacks. Protons on N, O, S and halogens are free to move, so the names are of the starting forms.", "total_charge": 0, "method": {"search": "A learned potential (OrbMol-v2), with a correction for the solvent that we fitted to DFT, searched at random for the complexes, intermediates and saddles, with protons passing directly or by way of the other molecules. It kept only paths on which the named etchant breaks the named bond, though a water may bind the centre too, and which leave the cluster's other bonds whole. So an attack by another of the molecules, on another bond or on a capping group may be faster. Most of that search ran on a quicker network that we taught to copy the potential, which then refined the lowest. All structures are closed shells, so no path by way of radicals, or of the solid's own electrons and holes, was searched.", "structures_and_vibrations": "B3LYP-D4 in PySCF, in a C-PCM continuum of water with SMD's radii (but at least 2 Å for metals), then converged the lowest candidates, followed each saddle downhill to both its ends by relaxations in short steps, and gave the vibrations, by differences of its forces. Its basis is def2-SVP on H to F, and def2-TZVP on heavier atoms without the main groups' f functions, with diffuse functions on N, chalcogens and halogens. Every structure, vibration and energy here is from DFT or beyond. ", "energies": "Final energies are single points by PySCF, in the def2-TZVPD basis with density fitting, in SMD's continuum of water at 25 °C, with SMD18's radii for Br and I and at least 2 Å for each metal. Elements past Kr have def2's scalar-relativistic core potentials, and there is no other relativity, no spin–orbit coupling and no counterpoise correction. The second continuum is C-PCM, with 1.2 times the van der Waals radii (1.32 Å for H, and at least 2.4 Å for metals) and no surface tensions. The values in a vacuum are on the same structures. There most ions with two or more negative charges don't bind their last electrons, which only the basis holds in. CCSD(T) is a composite estimate of its basis limit in a vacuum, with ωB97M-V's solvation energy added: Hartree–Fock in quadruple zeta, MP2's correlation extrapolated from triple and quadruple zeta (both by PySCF), and Psi4's DLPNO-CCSD(T) less its local MP2 in triple zeta, with its normal cut-offs, but for a tight one on pairs and looser ones on triples. The bases are jun-cc-pV(n+d)Z for H, B to F and Al to Cl, cc-pwCVnZ for the d block, and aug-cc-pwCVnZ less its highest diffuse shell for the heavier p block, with core potentials from Cu on. The d block's outer cores and the heavier p block's d shells are correlated, and other cores are frozen. On 14 small reactions of ours, the local approximation was 0.014 eV (0.6% of their mean size) from canonical CCSD(T) on average, and at most 0.04 eV (3%), and bound every complex a little too weakly.", "charges_and_bond_orders": "Charges, Wiberg's bond orders (both in intrinsic atomic orbitals) and frontier levels are ωB97M-V's in SMD. Atoms are numbered by their lines in that point's own structure, and angles are in degrees.", "free_energies": "A free energy adds to each method's energy the zero-point and thermal terms of a rigid rotor and harmonic oscillator, with Grimme's free-rotor entropy for soft modes, at 1 mol/L. Each state is the lowest arrangement that was found for it, with no symmetry number or entropy of conformers, so values are for one bond. Changes of conformer and of hydrogen bonds, the moves of protons away from an intermediate's centre or within the reactants' and products' complexes, and a metal's uptake of water are all taken to be fast.", "barriers_and_rates": "The barrier is the largest rise in free energy along the path, from the separate reactants, their complex, or any intermediate that is reached before that rise's top. B3LYP-D4, with estimated thermal terms, judges which minima off the path are so reached. But where such a minimum seemed deep enough to raise the barrier, and its way in lay within about 30 kJ/mol of that top, ωB97M-V at 25 °C settles it for all methods. Every method's barrier is along the path that is lowest by ωB97M-V, which needn't be its own lowest. Rates are Eyring's, with no tunnelling or recrossing. The continuum is that of pure water at 25 °C at every temperature, which is a rough stand-in for a hot or concentrated bath, and its own entropy is counted in the energy. Bringing molecules together costs a gas's entropy here, so a barrier from the separate reactants probably grows too fast with temperature, by roughly 15 kJ/mol in 100 K, and these rates give no reliable activation energy."}, "known_errors": "These calculations missed their check against measurements, in every method. On 31 measured rates of molecules in water, ωB97M-V's barriers are 13 kJ/mol (17%) off on average, which is over a hundredfold in rate. It orders 49 of 53 clearly different pairs of molecules' rates rightly, but its differences are about as far off as the measured ones are large. Against 19 etch rates of Si, Ge and their compounds, each taken as one site's barrier, it's 27 kJ/mol (30%) off, and orders only 16 of 21 clear pairs rightly, so it doesn't predict selectivities. Its 22 activation energies are 30 kJ/mol (51%) too low on average. No molecule tested an oxidation, fluoride's attack on Si, or any bond of Si or Ge but Si–O, and nothing tested HfO₂, ZrO₂, a low-k film or any III–V compound but AlN. For Si–N bonds, ωB97M-V's barriers are 38 kJ/mol (40%) too low on average against six etch rates of silicon nitride, and they wrongly make it faster than silica in dilute HF. In our own tests, three new searches in place of the one, with an earlier and less thorough way of following them up, moved 102 barriers by 4 kJ/mol (6%) on average, 13 of them by over 10, and by at most 26. Converging and vibrating the structures again in a triple-zeta basis on every atom moved 21 smaller cases' barriers by 1.2 kJ/mol (1.4%) on average, and by at most 4. The forces leave out the grid's response. Adding it, on a finer grid, moved 34 structures' free energies by 0.3 kJ/mol on average (0.4% of a typical barrier), and by at most 3.", "separate_reactants": {"about": "The zero of every level is the cluster alone at 1 mol/L, and the etchant together with its waters at 1 mol/L, each in the continuum.", "cluster": {"centre": "Si2", "centre's_charge": 1.84, "centre's_neighbours": [{"atoms": "Si2–N5", "group": "N(Si)(Si), which leaves", "length_ang": 1.724, "bond_order": 0.73, "charge": -1.34, "hydrogen_bonds_accepted": 0}, {"atoms": "Si2–N1", "group": "NH₂", "length_ang": 1.697, "bond_order": 0.83, "charge": -1.05, "hydrogen_bonds_accepted": 0, "angle_from_the_leaving_atom": 110}, {"atoms": "Si2–O3", "group": "OH", "length_ang": 1.65, "bond_order": 0.74, "charge": -0.91, "hydrogen_bonds_accepted": 0, "angle_from_the_leaving_atom": 115}, {"atoms": "Si2–O4", "group": "OH", "length_ang": 1.653, "bond_order": 0.73, "charge": -0.9, "hydrogen_bonds_accepted": 0, "angle_from_the_leaving_atom": 102}], "highest_filled_eV": -9.826, "lowest_empty_eV": 0.737}, "etchant_with_its_waters": {"molecules": "H₃PO₄ + 3 H₂O", "highest_filled_eV": -11.023, "imaginary_modes_counted_as_real_per_cm": ["14i"]}}, "mechanism": "associative: the centre takes a new group, and the bond breaks afterwards", "lowest_path_found": [{"point": "the reactants' complex", "molecules": "Si₃H₁₁N₂O₂⁺ + H₂PO₄⁻ + 3 H₂O", "free_energy_at_25_C_kJ_per_mol": {"ωB97M-V": -5.4, "PBE0-D3(BJ)": -17.6, "r²SCAN-D4": -19.3, "LC-ωPBE-D3(BJ)": -8.5, "ωB97M-V in C-PCM": -7.9}, "energy_without_thermal_terms_by_ωB97M-V_kJ_per_mol": -84.9, "centre": "Si2", "centre's_charge": 1.87, "centre's_neighbours": [{"atoms": "Si2–N5", "group": "N(Si)(Si), which leaves", "length_ang": 1.699, "bond_order": 0.8, "charge": -1.34, "hydrogen_bonds_accepted": 0}, {"atoms": "Si2–N1", "group": "NH₃", "length_ang": 1.837, "bond_order": 0.54, "charge": -0.81, "hydrogen_bonds_accepted": 0, "angle_from_the_leaving_atom": 110}, {"atoms": "Si2–O3", "group": "OH", "length_ang": 1.611, "bond_order": 0.82, "charge": -0.92, "hydrogen_bonds_accepted": 0, "angle_from_the_leaving_atom": 109}, {"atoms": "Si2–O4", "group": "OH", "length_ang": 1.614, "bond_order": 0.82, "charge": -0.92, "hydrogen_bonds_accepted": 0, "angle_from_the_leaving_atom": 111}]}, {"point": "saddle 1", "what": "Between the two ends of its descents, Si2–O10 forms.", "unstable_mode_per_cm": "70i", "that_mode_mostly_changes": ["Si2–O10"], "free_energy_at_25_C_kJ_per_mol": {"ωB97M-V": 2.4, "PBE0-D3(BJ)": -1.9, "r²SCAN-D4": -4.7, "LC-ωPBE-D3(BJ)": -1.1, "ωB97M-V in C-PCM": 8.8}, "energy_without_thermal_terms_by_ωB97M-V_kJ_per_mol": -79.7, "centre": "Si2", "centre's_charge": 1.84, "centre's_neighbours": [{"atoms": "Si2–N5", "group": "N(Si)(Si), which leaves", "length_ang": 1.71, "bond_order": 0.75, "charge": -1.34, "hydrogen_bonds_accepted": 0}, {"atoms": "Si2–N1", "group": "NH₃", "length_ang": 1.873, "bond_order": 0.51, "charge": -0.77, "hydrogen_bonds_accepted": 0, "angle_from_the_leaving_atom": 102}, {"atoms": "Si2–O3", "group": "OH", "length_ang": 1.619, "bond_order": 0.82, "charge": -0.92, "hydrogen_bonds_accepted": 0, "angle_from_the_leaving_atom": 115}, {"atoms": "Si2–O4", "group": "OH", "length_ang": 1.631, "bond_order": 0.79, "charge": -0.89, "hydrogen_bonds_accepted": 0, "angle_from_the_leaving_atom": 119}, {"atoms": "Si2–O10", "group": "O(P)", "length_ang": 2.484, "bond_order": 0.15, "charge": -1.02, "hydrogen_bonds_accepted": 1, "angle_from_the_leaving_atom": 85}]}, {"point": "intermediate 1", "what": "an adduct", "molecules": "Si₃H₁₃PN₂O₆ + 3 H₂O", "free_energy_at_25_C_kJ_per_mol": {"ωB97M-V": -21.5, "PBE0-D3(BJ)": -23.2, "r²SCAN-D4": -27.2, "LC-ωPBE-D3(BJ)": -25.3, "ωB97M-V in C-PCM": -19.6}, "energy_without_thermal_terms_by_ωB97M-V_kJ_per_mol": -108.4, "centre": "Si2", "centre's_charge": 1.8, "centre's_neighbours": [{"atoms": "Si2–N5", "group": "N(Si)(Si), which leaves", "length_ang": 1.749, "bond_order": 0.69, "charge": -1.34, "hydrogen_bonds_accepted": 0}, {"atoms": "Si2–N1", "group": "NH₃", "length_ang": 1.981, "bond_order": 0.42, "charge": -0.76, "hydrogen_bonds_accepted": 0, "angle_from_the_leaving_atom": 93}, {"atoms": "Si2–O3", "group": "OH", "length_ang": 1.659, "bond_order": 0.75, "charge": -0.92, "hydrogen_bonds_accepted": 0, "angle_from_the_leaving_atom": 119}, {"atoms": "Si2–O4", "group": "OH", "length_ang": 1.656, "bond_order": 0.75, "charge": -0.92, "hydrogen_bonds_accepted": 0, "angle_from_the_leaving_atom": 119}, {"atoms": "Si2–O10", "group": "O(P)", "length_ang": 1.85, "bond_order": 0.45, "charge": -0.97, "hydrogen_bonds_accepted": 1, "angle_from_the_leaving_atom": 90}]}, {"point": "saddle 2", "what": "Between the two ends of its descents, H33 moves from O15 to N5.", "unstable_mode_per_cm": "802i", "that_mode_mostly_changes": ["N5–H33", "O15–H33"], "free_energy_at_25_C_kJ_per_mol": {"ωB97M-V": 26.4, "PBE0-D3(BJ)": 16.2, "r²SCAN-D4": 8.7, "LC-ωPBE-D3(BJ)": 18.5, "ωB97M-V in C-PCM": 26.5}, "energy_without_thermal_terms_by_ωB97M-V_kJ_per_mol": -55.1, "centre": "Si2", "centre's_charge": 1.82, "centre's_neighbours": [{"atoms": "Si2–N5", "group": "N(Si)(Si), which leaves", "length_ang": 1.883, "bond_order": 0.53, "charge": -1.24, "hydrogen_bonds_accepted": 1}, {"atoms": "Si2–N1", "group": "NH₃", "length_ang": 2.018, "bond_order": 0.42, "charge": -0.76, "hydrogen_bonds_accepted": 0, "angle_from_the_leaving_atom": 179}, {"atoms": "Si2–O3", "group": "OH", "length_ang": 1.652, "bond_order": 0.73, "charge": -0.91, "hydrogen_bonds_accepted": 0, "angle_from_the_leaving_atom": 91}, {"atoms": "Si2–O4", "group": "OH", "length_ang": 1.66, "bond_order": 0.74, "charge": -0.89, "hydrogen_bonds_accepted": 0, "angle_from_the_leaving_atom": 91}, {"atoms": "Si2–O10", "group": "O(P)", "length_ang": 1.677, "bond_order": 0.63, "charge": -0.98, "hydrogen_bonds_accepted": 0, "angle_from_the_leaving_atom": 93}], "other_changing_bonds": [{"atoms": "N5–H33", "length_ang": 1.388, "bond_order": 0.34}, {"atoms": "O15–H33", "length_ang": 1.159, "bond_order": 0.48}]}, {"point": "intermediate 2", "what": "an adduct", "molecules": "Si₃H₁₃PN₂O₆ + 3 H₂O", "free_energy_at_25_C_kJ_per_mol": {"ωB97M-V": -4.3, "PBE0-D3(BJ)": -8.7, "r²SCAN-D4": -11.2, "LC-ωPBE-D3(BJ)": -9.8, "ωB97M-V in C-PCM": -7.3}, "energy_without_thermal_terms_by_ωB97M-V_kJ_per_mol": -93.0, "centre": "Si2", "centre's_charge": 1.84, "centre's_neighbours": [{"atoms": "Si2–N5", "group": "NH(Si)(Si), which leaves", "length_ang": 2.003, "bond_order": 0.41, "charge": -1.1, "hydrogen_bonds_accepted": 0}, {"atoms": "Si2–N1", "group": "NH₃", "length_ang": 1.943, "bond_order": 0.47, "charge": -0.77, "hydrogen_bonds_accepted": 0, "angle_from_the_leaving_atom": 178}, {"atoms": "Si2–O3", "group": "OH", "length_ang": 1.651, "bond_order": 0.74, "charge": -0.89, "hydrogen_bonds_accepted": 0, "angle_from_the_leaving_atom": 86}, {"atoms": "Si2–O4", "group": "OH", "length_ang": 1.633, "bond_order": 0.76, "charge": -0.92, "hydrogen_bonds_accepted": 0, "angle_from_the_leaving_atom": 89}, {"atoms": "Si2–O12", "group": "O(P)", "length_ang": 1.669, "bond_order": 0.65, "charge": -0.99, "hydrogen_bonds_accepted": 0, "angle_from_the_leaving_atom": 90}]}, {"point": "saddle 3", "what": "Between the two ends of its descents, Si2–N5 breaks.", "unstable_mode_per_cm": "169i", "that_mode_mostly_changes": ["Si2–N5"], "free_energy_at_25_C_kJ_per_mol": {"ωB97M-V": 4.8, "PBE0-D3(BJ)": 3.1, "r²SCAN-D4": -2.2, "LC-ωPBE-D3(BJ)": 4.5, "ωB97M-V in C-PCM": 6.2}, "energy_without_thermal_terms_by_ωB97M-V_kJ_per_mol": -77.5, "centre": "Si2", "centre's_charge": 1.89, "centre's_neighbours": [{"atoms": "Si2–N5", "group": "NH(Si)(Si), which leaves", "length_ang": 2.454, "bond_order": 0.19, "charge": -1.14, "hydrogen_bonds_accepted": 0}, {"atoms": "Si2–N1", "group": "NH₃", "length_ang": 1.876, "bond_order": 0.52, "charge": -0.79, "hydrogen_bonds_accepted": 0, "angle_from_the_leaving_atom": 176}, {"atoms": "Si2–O3", "group": "OH", "length_ang": 1.617, "bond_order": 0.79, "charge": -0.91, "hydrogen_bonds_accepted": 0, "angle_from_the_leaving_atom": 85}, {"atoms": "Si2–O4", "group": "OH", "length_ang": 1.629, "bond_order": 0.78, "charge": -0.88, "hydrogen_bonds_accepted": 0, "angle_from_the_leaving_atom": 80}, {"atoms": "Si2–O10", "group": "O(P)", "length_ang": 1.628, "bond_order": 0.71, "charge": -0.98, "hydrogen_bonds_accepted": 0, "angle_from_the_leaving_atom": 81}]}, {"point": "the products' complex", "molecules": "SiH₆PNO₆ + Si₂H₇N + 3 H₂O", "free_energy_at_25_C_kJ_per_mol": {"ωB97M-V": -16.9, "PBE0-D3(BJ)": -29.5, "r²SCAN-D4": -31.4, "LC-ωPBE-D3(BJ)": -20.1, "ωB97M-V in C-PCM": -14.8}, "energy_without_thermal_terms_by_ωB97M-V_kJ_per_mol": -91.7, "centre": "Si2", "centre's_charge": 1.95, "centre's_neighbours": [{"atoms": "Si2–N5", "group": "NH(Si)(Si), which leaves", "length_ang": 3.871, "bond_order": 0, "charge": -1.19, "hydrogen_bonds_accepted": 1}, {"atoms": "Si2–N1", "group": "NH₃", "length_ang": 1.812, "bond_order": 0.56, "charge": -0.81, "hydrogen_bonds_accepted": 0}, {"atoms": "Si2–O3", "group": "OH", "length_ang": 1.603, "bond_order": 0.84, "charge": -0.92, "hydrogen_bonds_accepted": 0}, {"atoms": "Si2–O4", "group": "OH", "length_ang": 1.614, "bond_order": 0.8, "charge": -0.9, "hydrogen_bonds_accepted": 0}, {"atoms": "Si2–O10", "group": "O(P)", "length_ang": 1.617, "bond_order": 0.74, "charge": -0.99, "hydrogen_bonds_accepted": 0}]}], "net_reaction": {"about": "That bond's reaction with the neutral reagent, between separate molecules in the continuum with no explicit water, each at 1 mol/L but for water, which is pure. The form of N[Si](O)(O)OP(=O)(O)O that is used has NH₃(Si) and O(P) in place of the named form's NH₂(Si) and OH(P), since none was found that is clearly lower by ωB97M-V. Against eight measured equilibria, ωB97M-V's net reactions are 28 kJ/mol (109%) too favourable for the four in which HF replaces a borate's OH, and 6 (47%) off on average for the rest.", "smiles": "N[Si](O)(O)N([SiH3])[SiH3] + O=P(O)(O)O >> N[Si](O)(O)OP(=O)(O)O + [SiH3]N[SiH3]", "free_energy_at_25_C_kJ_per_mol": {"ωB97M-V": -44.8, "PBE0-D3(BJ)": -47.3, "r²SCAN-D4": -52.6, "LC-ωPBE-D3(BJ)": -45.0, "CCSD(T)": -46.3, "ωB97M-V in C-PCM": -38.2}, "energy_without_thermal_terms_by_ωB97M-V_kJ_per_mol": -52.4}, "starts_in_the_search": 11140, "series": ["Si–N(SiH₃)₂, with NH₂ or OH on the centre, in which what changes is the number of OH groups on the centre", "Si(NH₂)(OH)₂–N(SiH₃)₂ with each etchant"], "structures_ang": {"the separate cluster": ["N -1.350 0.827 1.599", "Si -0.063 -0.157 1.097", "O -0.504 -1.651 1.643", "O 1.455 0.200 1.646", "N 0.132 -0.035 -0.611", "Si -1.292 -0.124 -1.620", "Si 1.706 0.233 -1.321", "H -1.839 0.652 2.474", "H -1.383 1.812 1.344", "H 0.151 -2.362 1.593", "H 1.636 0.141 2.595", "H -2.321 -0.958 -0.956", "H -0.936 -0.737 -2.922", "H -1.872 1.218 -1.885", "H 1.525 0.271 -2.794", "H 2.655 -0.857 -0.986", "H 2.299 1.524 -0.896"], "the reactants' complex": ["N 1.549 -0.157 -1.246", "Si 0.852 1.041 -0.040", "O -0.617 1.372 -0.613", "O 0.966 0.284 1.380", "N 1.773 2.469 -0.055", "Si 1.132 3.925 -0.804", "Si 3.353 2.517 0.708", "O -2.258 -0.618 -0.938", "P -1.762 -2.004 -1.286", "O -2.574 -3.094 -0.468", "O -2.128 -2.363 -2.802", "O -0.276 -2.228 -1.154", "O 0.523 -2.334 1.431", "O -2.970 -0.132 1.681", "O -2.168 -2.734 2.094", "H 0.910 -0.995 -1.314", "H 1.630 0.237 -2.192", "H -1.274 0.623 -0.769", "H 0.825 -0.703 1.463", "H 0.858 3.705 -2.244", "H 2.173 4.969 -0.651", "H -0.109 4.378 -0.136", "H 3.290 3.146 2.050", "H 3.844 1.126 0.839", "H 4.284 3.296 -0.140", "H -2.457 -3.009 0.538", "H 2.482 -0.504 -0.989", "H -3.042 -2.152 -3.057", "H 1.278 -2.915 1.614", "H 0.304 -2.450 0.470", "H -2.790 -0.259 0.718", "H -3.925 0.016 1.743", "H -2.486 -1.798 2.116", "H -1.189 -2.656 2.054"], "saddle 1": ["N -2.509 1.328 -2.802", "Si -1.160 0.984 -1.549", "O 0.048 1.562 -2.458", "O -1.864 1.888 -0.388", "N -1.225 -0.719 -1.414", "Si -0.566 -1.695 -2.711", "Si -1.663 -1.533 0.073", "O 2.399 1.101 -1.381", "P 1.970 0.599 -0.032", "O 0.505 0.835 0.288", "O 2.884 1.296 1.073", "O 2.306 -0.954 0.037", "O 1.933 -2.016 2.421", "O 2.148 0.499 3.521", "O -0.349 1.172 2.822", "H -3.431 1.010 -2.479", "H -2.341 0.868 -3.705", "H 0.990 1.444 -2.132", "H -1.352 1.997 0.428", "H 0.914 -1.647 -2.753", "H -0.997 -3.093 -2.472", "H -1.092 -1.216 -4.013", "H -2.711 -2.543 -0.218", "H -0.504 -2.247 0.660", "H -2.191 -0.555 1.045", "H -2.601 2.332 -3.003", "H 1.197 0.787 3.476", "H 1.007 -2.287 2.521", "H 2.024 -1.201 2.968", "H -0.062 1.009 1.886", "H 2.129 -1.391 0.928", "H 2.673 1.039 2.017", "H -1.025 0.500 2.998", "H 2.516 0.848 4.346"], "intermediate 1": ["N -2.067 -0.598 -2.700", "Si -0.580 -0.205 -1.452", "O 0.226 0.341 -2.796", "O -0.631 -1.814 -1.065", "N -1.535 0.932 -0.527", "Si -0.793 2.429 -0.023", "Si -3.146 0.632 0.050", "O 2.819 0.609 -1.871", "P 2.397 0.210 -0.499", "O 0.857 0.111 -0.330", "O 2.929 1.256 0.544", "O 2.991 -1.194 -0.083", "O 1.130 -2.727 0.943", "O 2.443 0.765 3.043", "O 0.182 -0.587 2.336", "H -2.855 -1.108 -2.289", "H -1.724 -1.188 -3.464", "H 1.175 0.558 -2.666", "H 0.003 -2.146 -0.396", "H 0.188 2.900 -1.026", "H -1.879 3.439 0.093", "H -0.133 2.346 1.303", "H -3.403 -0.828 0.074", "H -3.287 1.178 1.423", "H -4.186 1.266 -0.803", "H -2.446 0.248 -3.137", "H 3.082 0.151 3.436", "H 0.750 -2.201 1.684", "H 1.286 -3.625 1.274", "H -0.711 -0.402 2.665", "H 2.332 -1.835 0.332", "H 2.768 1.047 1.528", "H 0.219 -0.213 1.430", "H 1.600 0.254 2.967"], "saddle 2": ["N 0.672 -2.596 0.334", "Si 0.344 -0.897 -0.704", "O 1.633 -0.210 0.069", "O 0.497 -1.746 -2.122", "N 0.027 0.700 -1.650", "Si 1.496 1.550 -2.156", "Si -1.223 0.632 -2.899", "O -2.446 0.647 1.530", "P -1.908 -0.751 1.399", "O -1.179 -0.873 -0.003", "O -3.196 -1.696 1.234", "O -1.012 -1.277 2.485", "O 1.038 2.470 2.006", "O 1.400 -0.144 2.781", "O -0.858 2.206 0.204", "H 1.634 -2.938 0.254", "H 0.483 -2.438 1.331", "H 1.752 -0.331 1.038", "H 0.640 -2.702 -2.094", "H 1.131 2.384 -3.333", "H 1.976 2.452 -1.088", "H 2.568 0.618 -2.570", "H -1.821 1.984 -3.036", "H -0.654 0.244 -4.212", "H -2.280 -0.327 -2.517", "H 0.508 -0.584 2.812", "H 0.056 -3.364 0.050", "H -2.992 -2.647 1.255", "H 1.193 1.568 2.380", "H 0.749 3.014 2.755", "H -0.117 2.348 0.877", "H 1.910 -0.485 3.530", "H -0.462 1.525 -0.647", "H -1.556 1.665 0.708"], "intermediate 2": ["N -0.260 -1.090 -2.353", "Si 0.749 -0.425 -0.832", "O 2.150 -1.141 -1.331", "O 0.448 1.139 -1.197", "N 1.778 0.189 0.773", "Si 2.559 1.795 0.514", "Si 2.859 -1.064 1.486", "O -0.716 0.184 2.139", "P -1.208 -1.046 1.427", "O -0.844 -2.280 2.387", "O -2.642 -1.115 1.002", "O -0.284 -1.294 0.150", "O -3.042 -0.507 -1.589", "O -1.829 2.535 1.294", "O -2.011 2.037 -1.410", "H -0.199 -2.108 -2.460", "H -1.267 -0.877 -2.242", "H 2.162 -1.673 -2.139", "H -2.650 2.653 1.795", "H 3.172 1.837 -0.826", "H 3.635 1.891 1.534", "H 1.575 2.865 0.747", "H 4.173 -0.965 0.820", "H 2.999 -0.745 2.925", "H 2.249 -2.395 1.321", "H -1.204 -3.134 2.091", "H 0.042 -0.680 -3.243", "H -2.988 -0.781 -0.635", "H -2.508 1.192 -1.512", "H -3.918 -0.774 -1.904", "H 1.005 0.358 1.455", "H -1.439 1.691 1.635", "H -0.481 1.477 -1.377", "H -2.066 2.251 -0.447"], "saddle 3": ["N 1.066 0.175 -2.599", "Si 0.159 0.621 -1.018", "O 1.335 1.454 -0.284", "O -1.064 1.475 -1.674", "N -1.145 1.111 1.002", "Si -0.722 2.720 1.586", "Si -2.838 0.732 0.695", "O 0.101 -3.317 -1.228", "P 0.537 -2.314 -0.206", "O -0.162 -0.906 -0.555", "O 2.012 -2.067 -0.038", "O -0.149 -2.694 1.178", "O -0.255 -2.125 -3.671", "O 2.591 -0.018 1.545", "O 0.332 -0.728 2.898", "H 1.226 0.974 -3.224", "H 0.561 -0.565 -3.138", "H 1.859 1.016 0.443", "H -1.174 1.487 -2.637", "H -0.660 3.667 0.452", "H 0.572 2.651 2.296", "H -1.758 3.214 2.534", "H -2.974 -0.393 -0.253", "H -3.483 1.950 0.154", "H -3.513 0.361 1.966", "H 1.995 -0.211 -2.391", "H 3.522 0.103 1.784", "H -0.729 0.410 1.634", "H -0.184 -2.617 -2.814", "H 0.021 -2.018 1.901", "H -1.206 -2.005 -3.814", "H 2.534 -0.847 0.989", "H 0.360 -0.873 3.855", "H 1.232 -0.423 2.633"], "the products' complex": ["N 0.473 0.887 -1.526", "Si -0.359 1.720 -0.148", "O 0.673 2.761 0.500", "O -1.692 2.413 -0.740", "N -1.087 -1.652 -1.905", "Si -2.727 -1.249 -2.328", "Si -0.014 -2.665 -2.829", "O -0.831 -2.004 1.022", "P -0.288 -0.772 1.659", "O -0.830 0.506 0.811", "O 1.210 -0.627 1.776", "O -0.987 -0.561 3.063", "O 2.715 -0.408 -0.469", "O 1.999 1.800 2.560", "O -0.133 1.600 4.305", "H 0.664 1.501 -2.328", "H -0.103 0.082 -1.865", "H 1.256 2.485 1.271", "H -1.676 3.302 -1.127", "H -2.741 -0.785 -3.737", "H -3.195 -0.168 -1.430", "H -3.665 -2.396 -2.206", "H 1.383 -2.416 -2.395", "H -0.170 -2.309 -4.260", "H -0.296 -4.116 -2.668", "H 1.391 0.461 -1.222", "H 2.948 1.946 2.693", "H -0.978 -1.795 -0.883", "H 2.238 -0.603 0.377", "H -0.665 0.249 3.575", "H 2.774 -1.260 -0.927", "H 1.879 0.839 2.330", "H 0.126 1.441 5.226", "H 0.707 1.792 3.827"]}, "run_times": ["search by a learned potential (OrbMol-v2) plus a model of solvation (34 atoms): 1,101 s on 32 vCPUs (AMD EPYC).", "convergence of saddles, with the descents to their ends, by B3LYP-D4 in C-PCM water, in PySCF, 3 runs (34 atoms): 886 to 1,095 s each on 16 vCPUs (AMD EPYC).", "relaxation of the lowest candidates by B3LYP-D4 in C-PCM water, in PySCF, 4 runs (34 atoms): 570 to 1,064 s each on 16 vCPUs (AMD EPYC).", "vibrations by B3LYP-D4 in C-PCM water, in PySCF, 7 runs (34 atoms): 1,072 to 1,897 s each on 32 vCPUs (AMD EPYC, Intel Xeon).", "search by a learned potential (OrbMol-v2) plus a model of solvation, 3 runs (15 to 17 atoms): 118 to 428 s each on 16 vCPUs (AMD EPYC, Intel Xeon).", "relaxation of the lowest candidates by B3LYP-D4 in C-PCM water, in PySCF, 2 runs (15 to 17 atoms): 156 to 175 s each on 8 vCPUs (AMD EPYC).", "vibrations by B3LYP-D4 in C-PCM water, in PySCF, 3 runs (15 to 17 atoms): 188 to 212 s each on 16 vCPUs (AMD EPYC).", "relaxation of the lowest candidates by B3LYP-D4 in C-PCM water, in PySCF, 3 runs (8 to 17 atoms): 53 to 276 s each on 4 vCPUs (AMD EPYC).", "search by a learned potential (OrbMol-v2) plus a model of solvation, 2 runs (8 to 10 atoms): 133 to 161 s each on 4 vCPUs (AMD EPYC).", "vibrations by B3LYP-D4 in C-PCM water, in PySCF, 2 runs (8 to 10 atoms): 79 to 86 s each on 4 vCPUs (AMD EPYC).", "def2-TZVPD single points in PySCF, in four functionals in SMD water, and in ωB97M-V also in C-PCM and a vacuum, 7 runs (34 atoms): 1,045 to 1,798 s each on 8 vCPUs (AMD EPYC, Intel Xeon).", "def2-TZVPD single points in PySCF, in four functionals in SMD water, and in ωB97M-V also in C-PCM and a vacuum, 5 runs (8 to 17 atoms): 84 to 317 s each on 4 vCPUs (AMD EPYC)."]}